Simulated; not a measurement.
{"formula": "Gd3MgPdCd2Ga2", "space_group": "Amm2", "property": "plasma frequency and Fermi velocity", "method": {"name": "r²SCAN", "program": "The DFT code and BoltzTraP2 26.3.1", "known_error": "In our tests on 28 metals, its plasma frequencies missed the measured ones by 13% in the median and were mostly too high, most of all in the magnets Fe and FeSn, at 1.7 and 2.6 times the measured."}, "notes": ["BoltzTraP2 interpolated the bands from 180 irreducible k-points. The sums over the Fermi surface are at 300 K, without spin–orbit coupling. The plasma frequency is Drude's, unscreened. All electrons are taken to have one mean free path λ, which isn't calculated. Correlations that make electrons heavier are left out.", "These are the figures of the magnetic order that is given, and can change much with that order.", "The remaining notes are on the crystal's structure and ground state.", "r²SCAN can choose the wrong magnetic order in a metal."], "caution": "The crystal's structure or ground state is in some doubt; see the notes after the results.", "values": {"plasma_frequency_eV": 3.14, "rms_fermi_velocity_1e5_m_per_s": 4.17, "resistivity_times_mean_free_path_1e-16_ohm_m2": 22.9, "lowest_plasma_frequency_eV": 2.66, "highest_plasma_frequency_eV": 3.74, "resistivity_times_mean_free_path_along_best_axis_1e-16_ohm_m2": 15.9, "resistivity_times_mean_free_path_along_worst_axis_1e-16_ohm_m2": 32.6, "spin_polarisation_of_current_percent": -15}, "structure": {"cell": {"a": 4.382, "b": 12.706, "c": 7.257}, "sites": [["Gd", "2a", 0, 0, 0], ["Gd", "4d", 0, 0.2081, 0.3877], ["Mg", "2b", 0.5, 0, 0.3613], ["Pd", "2a", 0, 0, 0.5888], ["Cd", "4e", 0.5, 0.124, 0.7141], ["Ga", "4e", 0.5, 0.1633, 0.0961]], "relaxed_in": "r²SCAN", "starting_structure": "a calculated one from the Open Quantum Materials Database"}, "ground_state": {"method": "r²SCAN", "program": "dft", "energy_above_hull_meV_per_atom": 0, "magnetic_order": "ferromagnetic", "kind_of_order_is_decided_in_this_method": false}, "notes_on_the_results": {"notes": ["The plasma frequency is 3.74 eV along a, 2.91 along b and 2.66 along c, with a root mean square of 3.14.", "The resistivity times λ is 15.9 × 10⁻¹⁶ Ω m² along a, 26.6 along b and 32.6 along c, with a harmonic mean of 22.9.", "The mean plasma frequency is 2.05 eV for the majority spin and 2.37 eV for the minority spin, which add in squares. In these sums the two spins have 0.18 and 0.30 states per eV and atom, with root-mean-square velocities of 4.45 and 4.00 × 10⁵ m/s. With one relaxation time, the current's spin polarisation is 15%, in favour of the minority spin.", "The remaining notes are on the crystal's structure and ground state.", "The magnetic order is undecided, since the lowest states are too close to rank with confidence."]}, "run_times": {"this_property": ["r²SCAN single point with band energies, 3 runs (9 atoms, 480 k-points, spin-polarised): from 50 s (bands at 80 k-points) to 81 s (bands at 180 k-points) on 16 vCPUs, summing to 3.1 min.", "BoltzTraP2, band interpolation and Boltzmann transport, 2 runs (9 atoms, 14 bands): 8 s (80 irreducible k-points) and 10 s (180 irreducible k-points) on 4 vCPUs (AMD EPYC).", "Together these used 51 vCPU-minutes."]}}